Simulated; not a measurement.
{"series": "Core levels after a step on amorphous SiO₂ with 4.1 OH per nm²: first AlL₃ binds at O–H and loses L as HL; and in this step the grafted group loses L as HL to another O–H", "what_changes": "the ligand L", "about": "These values are gathered from the members' own records, and the series may have further members that aren't given here. A pair of members is compared in the methods that have both. The methods disagree on it if two put it in opposite orders, each by more than any stated margin, and it's otherwise too close to tell if one is within that margin. Signs are counted likewise. A percentage is null where the mean size is within the margin. Agreement between methods doesn't show that they're right.", "quantities": [{"quantity": "Al 2p3/2 binding energy from the clean face's vacuum level, in eV", "methods_and_checks": ["Plane-wave PAW DFT in VASP 6.6.1, as the difference of total energies with and without a core hole, corrected on a surface for the hole's periodic images. Each functional takes the same structure, which r²SCAN+rVV10 in our DFT code relaxed, mostly from a learned potential's proposal. Each element's binding energies are tied to one measured line, so the functionals' agreement on their size shows little, and it's their changes between members that test them. The runs have a frozen core, and on our test molecules r²SCAN's 2p shifts of Al, Si, P and S were on average 6 to 7% larger than all-electron PySCF's, by up to 0.6 eV, and some metals' were off by as large a share or more. A small shift whose initial- and final-state parts nearly cancel can be off by a larger one. A member with unlike atoms of an element gives the sort that its note names. Unless the quantity names an element, that atom can be of another element from one member to the next, as the one that binds comes first. Outside metals each face has its own zero, its vacuum level, so a change of binding energy between faces includes that of their potentials, and spectra wouldn't show it as it stands. Members can differ in their site and coverage, and their own records have the known errors."], "members": [{"member": "Br", "note": "2p3/2 of Al in AlBr, bonded to Br, and to 3 O of the surface; its own record has a doubt; its sort is unchecked against measurements", "r²SCAN": 80.91, "HSE06": 80.89, "PBEsol": 80.67}, {"member": "Et", "note": "2p3/2 of Al in C2H5Al, bonded to C, and to 2 O of the surface; its sort is unchecked against measurements", "r²SCAN": 80.57, "HSE06": 80.58, "PBEsol": 80.45}, {"member": "Me", "note": "2p3/2 of Al in CH3Al, bonded to C, and to 2 O of the surface; its sort is unchecked against measurements", "r²SCAN": 80.76, "HSE06": 80.77, "PBEsol": 80.64}], "agreement": {"margin": 0.1, "all methods": {"on_each_member's_sign": {"agree": 3, "disagree": 0}, "on_each_pair's_order": {"agree": 2, "disagree": 0, "too_close_to_tell": 1}}, "HSE06 against r²SCAN": {"on_each_member's_sign": {"agree": 3, "disagree": 0}, "on_each_pair's_order": {"agree": 3, "disagree": 0}, "mean_difference": 0.0, "mean_absolute_difference_as_percent_of_the_mean_size": 0.0, "mean_absolute_difference_in_changes_between_members_as_percent_of_their_mean_size": 8.8}, "PBEsol against r²SCAN": {"on_each_member's_sign": {"agree": 3, "disagree": 0}, "on_each_pair's_order": {"agree": 2, "disagree": 0, "too_close_to_tell": 1}, "mean_difference": -0.16, "mean_absolute_difference_as_percent_of_the_mean_size": 0.2, "mean_absolute_difference_in_changes_between_members_as_percent_of_their_mean_size": 35.3}}}, {"quantity": "shift from the substrate's own line, of a surface atom that the species has changed, in eV", "methods_and_checks": ["Plane-wave PAW DFT in VASP 6.6.1, as the difference of total energies with and without a core hole, corrected on a surface for the hole's periodic images. Each functional takes the same structure, which r²SCAN+rVV10 in our DFT code relaxed, mostly from a learned potential's proposal. Each element's binding energies are tied to one measured line, so the functionals' agreement on their size shows little, and it's their changes between members that test them. The runs have a frozen core, and on our test molecules r²SCAN's 2p shifts of Al, Si, P and S were on average 6 to 7% larger than all-electron PySCF's, by up to 0.6 eV, and some metals' were off by as large a share or more. A small shift whose initial- and final-state parts nearly cancel can be off by a larger one. A member with unlike atoms of an element gives the sort that its note names. Unless the quantity names an element, that atom can be of another element from one member to the next, as the one that binds comes first. Outside metals each face has its own zero, its vacuum level, so a change of binding energy between faces includes that of their potentials, and spectra wouldn't show it as it stands. Members can differ in their site and coverage, and their own records have the known errors."], "members": [{"member": "Br", "note": "1s of surface O bonded to Si, and to Al of the species; its own record has a doubt; its sort is unchecked against measurements", "r²SCAN": -1.12, "HSE06": -1.11, "PBEsol": -1.06}, {"member": "Et", "note": "1s of surface O bonded to Si, and to Al of the species; its sort is unchecked against measurements", "r²SCAN": -0.56, "HSE06": -0.55, "PBEsol": -0.49}, {"member": "Me", "note": "1s of surface O bonded to Si, and to Al of the species; its sort is unchecked against measurements", "r²SCAN": -0.51, "HSE06": -0.5, "PBEsol": -0.43}], "agreement": {"margin": 0.1, "all methods": {"on_each_member's_sign": {"agree": 3, "disagree": 0}, "on_each_pair's_order": {"agree": 2, "disagree": 0, "too_close_to_tell": 1}}, "HSE06 against r²SCAN": {"on_each_member's_sign": {"agree": 3, "disagree": 0}, "on_each_pair's_order": {"agree": 2, "disagree": 0, "too_close_to_tell": 1}, "mean_difference": 0.01, "mean_absolute_difference_as_percent_of_the_mean_size": 1.4, "mean_absolute_difference_in_changes_between_members_as_percent_of_their_mean_size": 0.0}, "PBEsol against r²SCAN": {"on_each_member's_sign": {"agree": 3, "disagree": 0}, "on_each_pair's_order": {"agree": 2, "disagree": 0, "too_close_to_tell": 1}, "mean_difference": 0.07, "mean_absolute_difference_as_percent_of_the_mean_size": 9.6, "mean_absolute_difference_in_changes_between_members_as_percent_of_their_mean_size": 3.3}}}, {"quantity": "C 1s binding energy from the clean face's vacuum level, in eV", "methods_and_checks": ["Plane-wave PAW DFT in VASP 6.6.1, as the difference of total energies with and without a core hole, corrected on a surface for the hole's periodic images. Each functional takes the same structure, which r²SCAN+rVV10 in our DFT code relaxed, mostly from a learned potential's proposal. Each element's binding energies are tied to one measured line, so the functionals' agreement on their size shows little, and it's their changes between members that test them. The runs have a frozen core, and on our test molecules r²SCAN's 2p shifts of Al, Si, P and S were on average 6 to 7% larger than all-electron PySCF's, by up to 0.6 eV, and some metals' were off by as large a share or more. A small shift whose initial- and final-state parts nearly cancel can be off by a larger one. A member with unlike atoms of an element gives the sort that its note names. Unless the quantity names an element, that atom can be of another element from one member to the next, as the one that binds comes first. Outside metals each face has its own zero, its vacuum level, so a change of binding energy between faces includes that of their potentials, and spectra wouldn't show it as it stands. Members can differ in their site and coverage, and their own records have the known errors."], "members": [{"member": "Et", "note": "1s of C in C2H5Al, bonded to 2 H, C and Al; its sort is unchecked against measurements", "r²SCAN": 290.07, "HSE06": 290.15, "PBEsol": 290.2}, {"member": "Me", "note": "1s of C in CH3Al, bonded to 3 H and Al; its sort is unchecked against measurements", "r²SCAN": 290.13, "HSE06": 290.19, "PBEsol": 290.22}], "agreement": {"margin": 0.1, "all methods": {"on_each_member's_sign": {"agree": 2, "disagree": 0}, "on_each_pair's_order": {"agree": 0, "disagree": 0, "too_close_to_tell": 1}}, "HSE06 against r²SCAN": {"on_each_member's_sign": {"agree": 2, "disagree": 0}, "on_each_pair's_order": {"agree": 0, "disagree": 0, "too_close_to_tell": 1}, "mean_difference": 0.07, "mean_absolute_difference_as_percent_of_the_mean_size": 0.0, "mean_absolute_difference_in_changes_between_members_as_percent_of_their_mean_size": null}, "PBEsol against r²SCAN": {"on_each_member's_sign": {"agree": 2, "disagree": 0}, "on_each_pair's_order": {"agree": 0, "disagree": 0, "too_close_to_tell": 1}, "mean_difference": 0.11, "mean_absolute_difference_as_percent_of_the_mean_size": 0.0, "mean_absolute_difference_in_changes_between_members_as_percent_of_their_mean_size": null}}}]}